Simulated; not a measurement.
{"formula": "RbTl(HF2)2", "space_group": "I422", "property": "effective masses", "method": {"name": "r²SCAN without spin–orbit coupling or phonons, as the bare bands' conductivity masses, averaged over each edge's carriers at 300 K", "program": "The DFT code and BoltzTraP2 26.3.1", "known_error": "Without spin–orbit coupling, masses in compounds of Tl, Pb, Bi, Po or At can be far off, and in our tests on two lead chalcogenides were about four times the measured ones or more."}, "notes": ["A carrier's mass is the harmonic mean over directions.", "The distance to the next band is the least at one k-point, among the states within 0.1 eV of the edge.", "Spin–orbit coupling on its heavy atoms can change the masses markedly.", "Coordinates of k are in the reciprocal axes of the conventional cell.", "The remaining notes are on the crystal's structure and ground state.", "Without spin–orbit coupling, the gap in r²SCAN of a halide of Tl or Pb is typically about 10% too narrow.", "With spin–orbit coupling a gap in r²SCAN is usually too narrow, so it needn't be nearer the real one than the gap without."], "values": {"electron_mass_mₑ": 1.3, "electron_masses_by_direction_mₑ": {"in the ab plane": 1.5, "along c": 0.98}, "electron_density_of_states_mass_mₑ": 2.1, "effective_density_of_conduction_states_at_300_K_per_cm3": 7.8e+19, "conduction_bottom_at": "zone-boundary point k = (0.5, 0.5, 0)", "distance_to_the_next_conduction_band_eV": 1.35, "hole_mass_mₑ": 1.2, "hole_masses_by_direction_mₑ": {"in the ab plane": 1.6, "along c": 0.76}, "hole_density_of_states_mass_mₑ": 1.2, "effective_density_of_valence_states_at_300_K_per_cm3": 3.3e+19, "valence_top_at": "zone-boundary point k = (0, 0, 1)", "distance_to_the_next_valence_band_eV": 1.89}, "structure": {"cell": {"a": 5.808, "c": 7.261}, "sites": [["Rb", "2a", 0, 0, 0], ["Tl", "2b", 0, 0, 0.5], ["H", "4d", 0, 0.5, 0.25], ["F", "8j", 0.1387, 0.6387, 0.25]], "relaxed_in": "r²SCAN", "starting_structure": "a calculated one from the Open Quantum Materials Database"}, "ground_state": {"method": "r²SCAN", "program": "dft", "energy_above_hull_meV_per_atom": 1, "magnetic_order": "none"}, "run_times": {"this_property": ["r²SCAN single point with band energies, 2 runs (8 atoms, 72 k-points): 12 s (bands at 50 k-points) and 19 s (bands at 213 k-points) on 4 vCPUs (Intel Xeon).", "r²SCAN single point with band energies, 3 runs (8 atoms, 72 k-points): from 7 s (bands at 320 k-points) to 19 s (bands at 260 k-points) on 16 vCPUs (Intel Xeon), summing to 36 s.", "BoltzTraP2, band interpolation and Boltzmann transport (8 atoms, 2 bands, 483 irreducible k-points): 4 s on 4 vCPUs (AMD EPYC).", "Together these used 12 vCPU-minutes."]}}